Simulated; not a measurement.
{"formula": "FeIr4Zn2Sn", "space_group": "P4/mmm", "property": "band gap", "method": {"name": "HSE06, without phonons or spin–orbit coupling", "program": "dft", "known_error": "In our tests HSE06 closed several narrow gaps, of up to 0.3 eV, and an optical one of 0.75 eV. A zero can also be false where the real crystal has a lower symmetry."}, "notes": ["The remaining notes are on the crystal's structure and ground state.", "r²SCAN puts the magnetic metals Cr, Fe and Co too low in energy beside many of their compounds, so one that has been made can seem unstable, most of all where that element is among its competing phases.", "r²SCAN can give a metal moments that are too large, or that the real one lacks, and can choose the wrong order."], "values": {"band_gap_eV": 0.0}, "structure": {"cell": {"a": 4.328, "c": 6.124}, "sites": [["Fe", "1a", 0, 0, 0], ["Ir", "4i", 0, 0.5, 0.2411], ["Zn", "1b", 0, 0, 0.5], ["Zn", "1c", 0.5, 0.5, 0], ["Sn", "1d", 0.5, 0.5, 0.5]], "relaxed_in": "r²SCAN", "starting_structure": "a calculated one from the Open Quantum Materials Database"}, "ground_state": {"method": "r²SCAN", "program": "dft", "energy_above_hull_meV_per_atom": 30, "band_gap_eV": 0.0, "band_gap_with_spin_orbit_eV": 0.0, "magnetic_order": "ferromagnetic"}, "notes_on_the_results": {"notes": ["Neither spin has a gap at the Fermi level in HSE06."]}, "run_times": {"this_property": ["HSE06 single point with band energies (8 atoms, 245 k-points, bands at 10 k-points, spin-polarised): 49 s on 16 vCPUs (AMD EPYC).", "HSE06 single point (8 atoms, 245 k-points, spin-polarised): 45 s on 16 vCPUs (AMD EPYC).", "Together these used 25 vCPU-minutes."]}}